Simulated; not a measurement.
{"formula": "Mg2CdBr6", "space_group": "P-31m", "property": "effective masses", "method": {"name": "r²SCAN+rVV10 without spin–orbit coupling or phonons, as the bare bands' conductivity masses, averaged over each edge's carriers at 300 K", "program": "The DFT code and BoltzTraP2 26.3.1", "known_error": "In our tests against HSE06 with spin–orbit coupling, r²SCAN's mean masses were 8% off for the electrons of 12 semiconductors and 13% off for the holes of nine, which were mostly too light."}, "notes": ["A carrier's mass is the harmonic mean over directions.", "The distance to the next band is the least at one k-point, among the states within 0.1 eV of the edge.", "The remaining notes are on the crystal's structure and ground state.", "The gap of a halide in r²SCAN+rVV10 is typically 25 to 35% too narrow, by our tests."], "caution": "Some of these results are doubtful; see the notes after them.", "values": {"electron_mass_mₑ": 0.39, "electron_masses_by_direction_mₑ": {"in the ab plane": 0.37, "along c": 0.42}, "electron_density_of_states_mass_mₑ": 0.37, "effective_density_of_conduction_states_at_300_K_per_cm3": 5.7e+18, "conduction_bottom_at": "Γ", "distance_to_the_next_conduction_band_eV": 1.77, "hole_mass_mₑ": 1.9, "hole_masses_by_direction_mₑ": {"in the ab plane": 2.2, "along c": 1.5}, "hole_density_of_states_mass_mₑ": 5.4, "effective_density_of_valence_states_at_300_K_per_cm3": 3.2e+20, "valence_top_at": "M", "distance_to_the_next_valence_band_eV": 0.0}, "structure": {"cell": {"a": 6.722, "c": 6.279}, "sites": [["Mg", "2c", "1/3", "2/3", 0], ["Cd", "1a", 0, 0, 0], ["Br", "6k", 0.3442, 0, 0.2426]], "relaxed_in": "r²SCAN+rVV10", "starting_structure": "a calculated one from the Alexandria database"}, "ground_state": {"method": "r²SCAN+rVV10", "program": "dft", "energy_above_hull_meV_per_atom": 5, "magnetic_order": "none"}, "notes_on_the_results": {"notes": ["With spin–orbit coupling the valence top is at Γ, so the holes' masses may differ from these."]}, "run_times": {"this_property": ["r²SCAN+rVV10 single point with band energies (9 atoms, 4×4×4 k-mesh, bands at 37 k-points): 10 s on 4 vCPUs (AMD EPYC).", "r²SCAN+rVV10 single point with band energies, 4 runs (9 atoms, 4×4×4 k-mesh): from 8 s (bands at 253 k-points) to 12 s (bands at 320 k-points) on 16 vCPUs (AMD EPYC), summing to 42 s.", "BoltzTraP2, band interpolation and Boltzmann transport (9 atoms, 6 bands, 473 irreducible k-points): 5 s on 4 vCPUs (Intel Xeon).", "Together these used 12 vCPU-minutes."]}}